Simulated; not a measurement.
{"formula": "C30H18N6", "space_group": "P-1", "property": "effective masses", "method": {"name": "r²SCAN+rVV10 without spin–orbit coupling or phonons, as the bare bands' conductivity masses, averaged over each edge's carriers at 300 K", "program": "The DFT code and BoltzTraP2 26.3.1"}, "notes": ["A carrier's mass is the harmonic mean over directions.", "The distance to the next band is the least at one k-point, among the states within 0.1 eV of the edge.", "A density-of-states mass gives the effective density of states at 300 K, and can lie under the conductivity mass where a band isn't parabolic.", "Values are capped at 50 mₑ. A heavier mass is only rough, and the interpolation's noise can make it far too light.", "Coordinates of k are in the reciprocal axes of the conventional cell.", "The remaining notes are on the crystal's structure and ground state.", "In a crystal of molecules, the gap in r²SCAN+rVV10 was typically 35 to 45% narrower than by G₀W₀ in our tests."], "structure": {"cell": {"a": 6.981, "b": 6.957, "c": 12.441, "alpha": 77.36, "beta": 90.16, "gamma": 64.48}, "sites": [["C", "2i", 0.0167, 0.4942, 0.249], ["C", "2i", 0.0336, 0.5096, 0.9436], ["C", "2i", 0.0461, 0.7084, 0.5268], ["C", "2i", 0.0778, 0.5121, 0.1432], ["C", "2i", 0.1588, 0.5473, 0.7286], ["C", "2i", 0.2102, 0.5504, 0.919], ["C", "2i", 0.2118, 0.9465, 0.1419], ["C", "2i", 0.2248, 0.5585, 0.6116], ["C", "2i", 0.2448, 0.9431, 0.2509], ["C", "2i", 0.2727, 0.5689, 0.813], ["C", "2i", 0.3568, 0.9727, 0.0668], ["C", "2i", 0.4026, 0.6152, 0.5952], ["C", "2i", 0.4215, 0.9684, 0.2905], ["C", "2i", 0.4356, 0.006, 0.7793], ["C", "2i", 0.4635, 0.0018, 0.8931], ["H", "2i", 0.1079, 0.5096, 0.3144], ["H", "2i", 0.0731, 0.9355, 0.1097], ["H", "2i", 0.1328, 0.9249, 0.3077], ["H", "2i", 0.2157, 0.5433, 0.1292], ["H", "2i", 0.279, 0.3948, 0.5948], ["H", "2i", 0.2998, 0.5738, 0.9818], ["H", "2i", 0.2983, 0.99, 0.7498], ["H", "2i", 0.4094, 0.602, 0.7967], ["H", "2i", 0.4416, 0.9705, 0.3767], ["N", "2i", 0.0949, 0.178, 0.5405], ["N", "2i", 0.3231, 0.9749, 0.9605], ["N", "2i", 0.4538, 0.3452, 0.4181]], "relaxed_in": "r²SCAN+rVV10", "starting_structure": "a measured one from the Crystallography Open Database"}, "values": {"electron_mass_mₑ": 20, "electron_masses_by_direction_mₑ": {"along [1−10]": 7.5, "at 10° from [11−1]": "over 50", "at 9° from [111]": "over 50"}, "electron_density_of_states_mass_mₑ": 11, "effective_density_of_conduction_states_at_300_K_per_cm3": 9.5e+20, "conduction_bottom_at": "zone-boundary point k = (0, 0, 0.5)", "distance_to_the_next_conduction_band_eV": 0.91, "hole_mass_mₑ": 6.7, "hole_masses_by_direction_mₑ": {"at 2° from [1−10]": 2.8, "along [110]": 11, "normal to the ab plane": "over 50"}, "hole_density_of_states_mass_mₑ": 6.2, "effective_density_of_valence_states_at_300_K_per_cm3": 3.9e+20, "valence_top_at": "Γ", "distance_to_the_next_valence_band_eV": 0.12}, "ground_state": {"method": "r²SCAN+rVV10", "program": "dft", "energy_above_hull_meV_per_atom": 278, "magnetic_order": "none"}, "notes_on_the_results": {"notes": ["Electrons, whose edge lies at the zone-boundary point k = (0, 0, 0.5): 7.46 mₑ along [1−10], 81 at 10° from [11−1] and 170 at 9° from [111], with a harmonic mean of 19.7. Their density-of-states mass, with all bands and valleys, is 11.3 mₑ. At the edge's own wavevector, the next band lies 0.97 eV higher. Among the states within 0.1 eV of the edge, that vertical distance falls to about 0.91 eV.", "The valence band comes within 0.02 eV of its top at the zone-boundary point k = (0, 0, 0.5) too.", "Holes, whose edge lies at Γ: 2.77 mₑ at 2° from [1−10], 11.4 along [110] and 670 normal to the ab plane, with a harmonic mean of 6.67. Their band comes within 0.02 eV of that edge at the zone-boundary point k = (0, 0, 0.5), where the gap counts as direct. Their density-of-states mass, with all bands and valleys, is 6.22 mₑ. At the edge's own wavevector, the next band lies 0.52 eV lower. Among the states within 0.1 eV of the edge, that vertical distance falls to about 0.12 eV.", "The remaining notes are on the crystal's structure and ground state.", "Its volume ends 8% smaller than in the measured structure from which it began. The calculation leaves out thermal and zero-point expansion."], "on_the_method": {"known_error": "We have no test on crystals of molecules or on bands as narrow as its electrons' and holes', whose masses depend strongly on the functional, and whose real carriers often hop as small polarons."}}, "run_times": {"this_property": ["r²SCAN+rVV10 single point with band energies, 4 runs (54 atoms, 24 k-points): from 31 s (bands at 56 k-points) to 60 s (bands at 320 k-points) on 16 vCPUs (Intel Xeon), summing to 3.1 min.", "BoltzTraP2, band interpolation and Boltzmann transport (54 atoms, 4 bands, 315 irreducible k-points): 2 s on 4 vCPUs (Intel Xeon).", "Together these used 49 vCPU-minutes."]}}